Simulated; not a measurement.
{"formula": "C14H10N4O6", "space_group": "P2_1/c", "property": "band gap", "method": {"name": "HSE06, without phonons or spin–orbit coupling, but for the values that name the coupling", "program": "dft", "known_error": ""}, "notes": ["HSE06's band edges were sought on its k-mesh, at points where the ground state's bands lie at or near their edges, and where its own levels pointed to a narrower gap. So a place that symmetry doesn't fix is usually taken from those bands, and is only rough.", "Coordinates of k are in the reciprocal axes of the conventional cell."], "structure": {"cell": {"a": 4.772, "b": 9.325, "c": 14.889, "beta": 99.83}, "sites": [["C", "4e", 0.0177, 0, 0.2213], ["C", "4e", 0.0787, 0.0159, 0.3884], ["C", "4e", 0.0798, 0.5565, 0.2027], ["C", "4e", 0.1131, 0.536, 0.3659], ["C", "4e", 0.3099, 0.6514, 0.2142], ["C", "4e", 0.3415, 0.6303, 0.3755], ["C", "4e", 0.4423, 0.6887, 0.3013], ["H", "4e", 0.0408, 0.4915, 0.4249], ["H", "4e", 0.1981, 0.5718, 0.7317], ["H", "4e", 0.2866, 0.5202, 0.0505], ["H", "4e", 0.3813, 0.6992, 0.1558], ["H", "4e", 0.3824, 0.2363, 0.6875], ["O", "4e", 0.2868, 0.2283, 0.0239], ["O", "4e", 0.3328, 0.5186, 0.9003], ["O", "4e", 0.3583, 0.6404, 0.5311], ["N", "4e", 0.0691, 0.5188, 0.0424], ["N", "4e", 0.4809, 0.6695, 0.467]], "relaxed_in": "r²SCAN+rVV10", "starting_structure": "a measured one from the Crystallography Open Database"}, "values": {"band_gap_eV": 2.8, "gap_type": "indirect", "valence_top_at": "Γ", "conduction_bottom_at": "zone-boundary point k = (0.5, 0, −0.5)", "least_direct_gap_eV": 2.95, "least_direct_gap_at": "near k = (0.43, 0, −0.43)", "band_gap_with_spin_orbit_eV": 2.8}, "ground_state": {"method": "r²SCAN+rVV10", "program": "dft", "energy_above_hull_meV_per_atom": 412, "band_gap_eV": 1.92, "magnetic_order": "none"}, "notes_on_the_results": {"notes": ["Spin–orbit coupling doesn't change the gap in r²SCAN on this structure, and so is taken not to change HSE06's.", "The remaining notes are on the crystal's structure and ground state.", "Its volume ends 6% smaller than in the measured structure from which it began. The calculation leaves out thermal and zero-point expansion."]}, "run_times": {"this_property": ["HSE06 single point with band energies (68 atoms, 20 k-points, bands at 7 k-points): 56 s on 32 vCPUs (Intel Xeon).", "r²SCAN single point, 2 runs (68 atoms): 7 s (16 k-points) and 26 s (72 k-points) on 16 vCPUs.", "r²SCAN single point with band energies, 3 runs (68 atoms, 16 k-points): from 10 s (bands at 10 k-points) to 26 s (bands at 55 k-points) on 16 vCPUs, summing to 55 s.", "r²SCAN+SOC single point with band energies (68 atoms, 16 k-points, with a search for the band edges over many further k-points): 25 s on 16 vCPUs (AMD EPYC).", "Together these used 60 vCPU-minutes.", "Of these, the runs added for a study of the band edges with spin–orbit coupling (methods run: r²SCAN, r²SCAN+SOC) used 30 vCPU-minutes.", "A calculation may also rest on runs that weren't added for it."]}}